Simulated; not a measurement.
{"formula": "Y8Ru", "space_group": "P-62m", "property": "magnetic ordering temperature, exchange couplings and magnons", "method": {"name": "r²SCAN linear response, with a classical Monte Carlo", "program": "The DFT code and UppASD 6.0.2"}, "notes": ["The spins are turned slightly, with all the electrons free to relax, and the energy is mapped on E = −Σ J e·e over pairs of unit vectors, so a positive J favours parallel spins.", "The response is on a k-mesh of 200 points, with 192 empty bands and a smearing of 0.1 eV.", "The model leaves out anisotropy, which can hold a collinear order against a small gain.", "The Curie–Weiss temperature is much rougher than an ordering temperature, and can have the wrong sign where couplings compete.", "A coupling's neighbours are the number of such pairs that an atom of its first site has, on average.", "An element's sites are numbered as they come in the structure."], "caution": "Some of these results are doubtful; see the notes after them.", "structure": {"cell": {"a": 9.157, "c": 3.735}, "sites": [["Y", "2c", "1/3", "2/3", 0], ["Y", "3f", 0.2363, 0, 0], ["Y", "3g", 0.6168, 0, 0.5], ["Ru", "1b", 0, 0, 0.5]], "relaxed_in": "r²SCAN", "starting_structure": "a calculated one from the Open Quantum Materials Database"}, "values": {"neel_temperature_K": null, "mean_field_temperature_K": null, "curie_weiss_temperature_K": -15, "model_keeps_the_order": false, "magnon_bandwidth_meV": null, "mean_spins_with_what_they_induce_μB": {"Y1": 0.49, "Ru": 0.18}, "chief_couplings": [{"pair": "Y1–Y1", "distance_Å": 3.74, "neighbours": 2, "spins": "parallel", "J_meV": 0.73}, {"pair": "Y1–Y1", "distance_Å": 5.29, "neighbours": 2, "spins": "opposed", "J_meV": -1.51}, {"pair": "Y1–Y1", "distance_Å": 5.29, "neighbours": 1, "spins": "parallel", "J_meV": -0.21}, {"pair": "Y1–Y1", "distance_Å": 6.47, "neighbours": 4, "spins": "opposed", "J_meV": -1.12}, {"pair": "Y1–Y1", "distance_Å": 6.47, "neighbours": 2, "spins": "parallel", "J_meV": -0.8}, {"pair": "Y1–Y1", "distance_Å": 7.47, "neighbours": 2, "spins": "parallel", "J_meV": 1.17}, {"pair": "Ru–Ru", "distance_Å": 3.74, "neighbours": 2, "spins": "parallel", "J_meV": 4.03}, {"pair": "Ru–Ru", "distance_Å": 7.47, "neighbours": 2, "spins": "parallel", "J_meV": 1.76}, {"pair": "Y1–Ru", "distance_Å": 5.61, "neighbours": 2, "spins": "parallel", "J_meV": 0.59}, {"pair": "Y1–Ru", "distance_Å": 5.61, "neighbours": 2, "spins": "opposed", "J_meV": 0.21}, {"pair": "Y1–Ru", "distance_Å": 5.61, "neighbours": 2, "spins": "opposed", "J_meV": 0.06}]}, "ground_state": {"method": "r²SCAN", "program": "dft", "energy_above_hull_meV_per_atom": 72, "magnetic_order": "antiferromagnetic"}, "notes_on_the_results": {"notes": ["No d or f shell in it has a moment of over 0.25 μB, so the model takes the atoms with the largest moments for its spins. Such moments needn't act as rigid spins, so its temperatures may be far off.", "In this calculation it is a metal.", "All of one atom's couplings add up to: Y1 +12.8, Ru +15.4 meV. In such a sum each counts as positive where it favours this order. The model fades them out between 7 and 14 Å, and each sum is of the faded ones, though the chief couplings are given whole. Couplings that aren't listed change these sums markedly. Pairs that the crystal's symmetry relates have different couplings in this order, which no Heisenberg model on a rigid lattice would give. One cause may be that the order strains the cell, so that the pairs' lengths differ from those listed by up to 0.09 Å. The couplings are therefore averaged, and then add up to: Y1 +7.53, Ru +11.5 meV. In the model, parallel spins lie 3.5 meV per spin above this order, with the structure held.", "Cooled in UppASD, the model ends in a spiral or canted state, 2.0 meV per spin below this order. That gain is 31.4% of the cooled state's energy. In that state the Y1–Ru pairs at 5.61 Å that are opposed in this order have a mean cosine of +0.07, and the Y1–Y1 pairs at 6.47 Å that are parallel in this order have a mean cosine of −0.99. That is for the averaged couplings. With those that were calculated, a small turn lowers this order's energy.", "In a classical Monte Carlo (UppASD) the cooled state orders at 41 K, against 52 K in mean field. Since that state isn't the collinear order that was calculated, neither of its temperatures is given as a value. Couplings from small turns may not hold so far from the calculated order, so they suggest only that turning some spins would lower it. Moments this small change their size as they turn, which the model leaves out, so the temperatures may be wrong by a factor of two or more.", "The remaining notes are on the crystal's structure and ground state.", "DFT often gives a metal weak moments that the real one lacks, so this one's may not be real.", "In its magnetic order, a distortion strains the crystal by up to 0.4% and shifts atoms by up to 0.07 Å, which is averaged out in the structure that is given."]}, "run_times": {"this_property": ["r²SCAN single point (18 atoms, 36 k-points, spin-polarised, light settings): 79 s on 4 vCPUs (Intel Xeon).", "r²SCAN single point with exchange couplings (18 atoms, 200 k-points, spin-polarised): 1.8 h on 32 vCPUs (Intel Xeon).", "UppASD, classical Heisenberg Monte Carlo temperature scan with the model's ground state (6 spins and 304 couplings per cell, supercells of some thousands of spins): 44 s on 16 vCPUs (AMD EPYC).", "Together these used 59 vCPU-hours."]}}